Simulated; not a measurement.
{"what": "Modifying a surface, as before an etch: 2 N replaced by 3 O, on bare GaN(10-10)", "coverage": "3 exchanges in the cell, which is 3.0 per nm², or 1/2 for each (1×1) cell of the unreconstructed face", "series": "The coverage changes, through 1, 2, 3, 4 and 6 in the cell.", "method": "Plane-wave PAW DFT in our DFT code, with a smooth cutoff centred on 570 eV, a Γ-centred 2×2 mesh, a dipole correction, and Gaussian smearing of 0.02 eV, extrapolated to zero. Slabs and gases were relaxed in r²SCAN+rVV10. RPBE, rev-vdW-DF2 and HSE06 are single points on the r²SCAN+rVV10 structures and lattice, and of those only rev-vdW-DF2 has dispersion. The cell keeps the untreated lattice, so a modified layer can be strained. Energies have no zero-point, thermal or spin–orbit terms, and none is a barrier. Each slab's energy had a search for lower electronic states, spin-polarised ones included (a lighter one in HSE06). Each gas is the lowest of a few shapes, in each functional's own lowest spin, which needn't be the measured ground state.", "starting_surface": "Ga₄₈N₄₈, over 98.6 Å². The slab was cut from the bulk crystal, with 4 bilayers and a bare, relaxed back. The lowest 2 are held.", "search": "Basin hopping with short anneals, on the learned potentials PET-MAD-XS and PET-MAD-S (1.6), which have no spin, tried 12,463 structures, with the added atoms on the surface, in its bonds and beneath it. The lowest structures on like materials and at a lower coverage (repeated at other sites) were also tried here, first on a learned potential. The surface's own atoms could move, but none was added or lost beyond the exchange, which fixes only the net composition. A structure didn't count if a molecule had come off, if two like added atoms had bonded, if one lay among the held atoms, or if it stood over 6 Å above the starting top. DFT calculated 16 of them and relaxed 7, with PET-MAD-S choosing the optimiser's steps. The lowest in this cell needn't be the real surface's form, nor one that it can reach.", "known_errors": "This surface's values haven't been checked against measurements. On elemental metals, r²SCAN+rVV10 overbound 14 measured adatoms by a mean 12% of their bonds (0.41 eV), and RPBE erred by 5%. Against nine measured enthalpies of reactions among main-group gases, the bare electronic energies were off by a mean 2% (0.16 eV) in r²SCAN+rVV10, 8% in RPBE, 5% in rev-vdW-DF2 and 2% in HSE06. Against four of tungsten's fluorides, which also lack spin–orbit coupling, r²SCAN+rVV10 overbound by a mean 7% (0.9 eV). Removal energies haven't been checked against measurements, and aren't etch rates. They can jump by several eV between coverages, with how well the hole heals. Of about 1,600 whose remaining atoms another calculation also reached, a fifth were over 10% lower with the rest in its lowest known form. RPBE's removal energies can be far below the others'. In one test each on Si, TiN and HfO₂, relaxing the slabs in RPBE at its own volume raised them by 1, 5 and 19% (up to 0.65 eV), which closed under a fifth of that difference. A second search, twice as hard and from another seed, ended over 0.05 eV a cell above or below the first in 3 of 78 plain overlayers, and in 33 of 76 rebuilt layers. Those 33 differed by a median 3% of the mean reaction energy (0.04 eV), and four by over 10%. On the same structures and one k-point, VASP differed from our DFT code by a mean 0.7% in both 173 reaction energies (0.01 eV) and 100 removal energies (0.03 eV).", "lowest_structure_in_r²SCAN+rVV10": "The added atoms lie on the surface, and break none of its back bonds.", "reaction_energies_eV (negative is downhill)": [{"reaction": "2 N(surface) + 3 H₂O(g) → 3 O(surface) + 2 NH₃(g)", "mean_from_the_starting_surface": {"r²SCAN+rVV10": -3.09, "RPBE": -2.65, "rev-vdW-DF2": -2.85, "HSE06": -2.73}, "methods_on_its_sign": "they agree", "mean_from_2_to_3_in_the_cell": {"r²SCAN+rVV10": -2.75, "RPBE": -2.35, "rev-vdW-DF2": -2.54, "HSE06": -2.38}}, {"reaction": "2 N(surface) + 3/2 O₂(g) → 3 O(surface) + N₂(g)", "mean_from_the_starting_surface": {"r²SCAN+rVV10": -8.55, "RPBE": -8.13, "rev-vdW-DF2": -8.44, "HSE06": -8.37}, "methods_on_its_sign": "they agree"}], "the_modified_layer": {"about": "All in r²SCAN+rVV10, as means over each group. For the surface's own atoms, two numbers are the values before and after the modification. Bonds are judged by distance. A back bond joins two of the starting surface's atoms, other than H and terminal groups, and counts as broken once it's 25% longer or another atom has gone into it. ICOHP (more negative for a stronger covalent bond, and not a bond energy) and the bond order ICOBI come from our DFT code's own, still provisional projection, and compare only between bonds of the same elements. Bader's charges are left out where their basins are in doubt. Löwdin's depend on the projection, and show only trends.", "added_atoms": [{"atoms": "6 O, bonded to 3 Ga", "height_over_those_Å": 0.36, "Bader_charge_e": -1.32, "Löwdin_charge_e": -0.7, "O–Ga": {"length_Å": 1.9, "range_Å": [1.88, 1.93], "ICOHP_eV": -5.47, "ICOBI": 0.58}}, {"atoms": "3 O, bonded to 2 Ga", "height_over_those_Å": 1.25, "Bader_charge_e": -1.2, "Löwdin_charge_e": -0.73, "O–Ga": {"length_Å": 1.857, "ICOHP_eV": -6.64, "ICOBI": 0.8}}], "lowest_and_highest_added_atom_over_the_starting_top_Å": [-0.2, 1.39], "mean_distance_to_the_nearest_like_added_atom_Å": {"O": 2.93}, "the_surface's_atoms": [{"atoms": "12 Ga, bonded to 2 O of the added atoms", "rise_Å": 0.13, "Bader_charge_e": [1.62, 1.77], "change_of_Löwdin_charge_e": 0.12, "back_bonds_an_atom": {"before": 3.5, "kept": 2.0, "lost_in_the_exchange": 1.5}, "kept_back_bonds": {"to": "N", "length_Å": [1.941, 1.97], "ICOHP_eV": [-5.55, -5.39], "ICOBI": [0.658, 0.653]}}], "broken_back_bonds_in_the_cell": 0}, "levels_eV": {"about": "The edges are the highest filled and lowest empty levels on the mesh, from the vacuum over the top face. The whole slab's are often states of its untreated back, so the upper half's take only levels with a third or more of their weight above about the starting slab's middle, and can jump by 1 eV or more as a level crosses that share. They are a thin slab's, which may be surface states, and aren't the bulk's ionisation energy or electron affinity.", "edges": {"r²SCAN+rVV10": {"before": {"whole_slab": [-5.87, -3.91], "upper_half": [-5.87, -3.91]}, "after": {"whole_slab": [-7.2, -5.37], "upper_half": [-7.2, -5.37]}}, "HSE06": {"before": {"whole_slab": [-6.27, -3.46], "upper_half": [-6.27, -3.46]}, "after": {"whole_slab": [-7.84, -5.04], "upper_half": [-7.84, -5.04]}}}, "rise_of_the_vacuum_level_over_the_held_atoms'_potential": {"r²SCAN+rVV10": 1.43, "RPBE": 1.42, "rev-vdW-DF2": 1.37, "HSE06": 1.57}}, "other_structures": {"others_that_r²SCAN+rVV10_relaxed_to_within_0.01_to_0.2_eV_a_cell": 2, "some_with_other_sites_or_bonds (which needn't be the next lowest)": [{"r²SCAN+rVV10_energy_above_this_one_eV_a_cell": 0.06, "added_atoms": "4 O bonded to 3 Ga; 3 O bonded to 2 Ga; 2 O bonded to 3 Ga, with at least one of those over 0.6 Å above it. Broken bonds of the surface's own: 0."}]}, "structure": {"about": "Relaxed in r²SCAN+rVV10, in Cartesian Å, and without its 48 deepest atoms.", "cell": [[10.845, 0.0, 0.0], [-4.937, 9.095, 0.0], [0.0, 0.0, 29.0]], "added": ["O 6.80 0.78 12.52", "O 1.54 3.82 12.52", "O 7.13 6.85 12.52", "O 4.51 1.67 10.93", "O 7.31 3.19 10.93", "O -0.75 4.70 10.93", "O 2.05 6.22 10.93", "O 4.83 7.73 10.93", "O 1.73 0.16 10.93"], "others": ["Ga -2.51 7.49 11.27", "Ga 0.35 3.15 11.27", "Ga 5.61 0.12 11.27", "Ga 2.76 4.45 11.27", "Ga 8.02 1.42 11.27", "Ga 5.93 6.18 11.27", "N -0.96 1.76 10.53", "N 4.63 4.79 10.53", "N -0.63 7.82 10.53", "Ga 5.55 3.10 10.28", "Ga 10.81 0.07 10.28", "Ga 0.29 6.13 10.28", "Ga 8.38 4.53 10.16", "Ga 2.80 1.50 10.16", "Ga 3.12 7.56 10.16", "N -3.36 6.19 10.05", "N 1.90 3.16 10.05", "N 7.16 0.13 10.05", "Ga -1.23 2.26 8.47", "Ga -0.90 8.32 8.47", "Ga 4.36 5.29 8.47", "N 5.87 2.51 8.42", "N -4.66 8.58 8.42", "N 0.61 5.54 8.42", "N -2.15 3.95 8.36", "N 3.44 6.98 8.36", "N 3.11 0.92 8.36", "Ga -3.72 6.85 8.33", "Ga 1.54 3.81 8.33", "Ga 6.80 0.78 8.33", "Ga 6.98 3.80 7.49", "Ga -1.08 5.32 7.49", "Ga 4.18 2.28 7.49", "Ga 4.50 8.35 7.49", "Ga 1.39 0.77 7.49", "Ga 1.71 6.83 7.49", "N 6.03 5.50 7.48", "N 8.53 0.98 7.48", "N -1.99 7.04 7.48", "N 0.44 2.47 7.48", "N 0.76 8.53 7.48", "N 3.27 4.01 7.48"]}, "run_times": ["r²SCAN+rVV10 relaxation of the starting surface in our DFT code, with other functionals' single points (96 atoms): 776 s on 16 vCPUs (AMD EPYC).", "r²SCAN+rVV10 relaxations of a gas in our DFT code, with other functionals' single points, 4 runs (2 to 4 atoms): 56 to 800 s each on 8 vCPUs (AMD EPYC).", "relaxations with the treatment undone, on the learned potential PET-MAD-S (1.6): 113 s on 16 vCPUs (AMD EPYC).", "HSE06 single points in our DFT code, from r²SCAN+rVV10's states, 2 runs (96 to 99 atoms): 29 to 40 s each on one H100.", "basin hopping on the learned potentials PET-MAD-XS and PET-MAD-S (1.6), 2 runs (99 atoms): 1,625 to 2,027 s each on 16 vCPUs (AMD EPYC, Intel Xeon).", "r²SCAN+rVV10 relaxations of a coverage's candidates in our DFT code, with other functionals' single points (99 atoms): 1,781 s on 16 vCPUs (Intel Xeon).", "relaxations with a learned potential, and not DFT, 2 runs (99 atoms): 1 s each on one shared H100."]}